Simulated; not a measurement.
{"formula": "Ni2RhI6", "space_group": "C2/m", "property": "magnetic ground state among collinear orders", "method": {"name": "r²SCAN+U+rVV10 (U = 2.4 eV on Ni)", "program": "dft", "known_error": "On oxides and halides with a U in our tests, it told rightly whether a magnet has a net moment or is an antiferromagnet in 158 of 184, missed measured ordered moments by 0.3 μB on average, and gave an order to 10 of 11 that really have none. Its competing phases and elements may have used any of our builds. Put on one zero, their energies agreed within 0.13 meV per atom in nine of ten, but about one magnetic run in fifty ended in another state."}, "notes": ["The moments are spins alone, and a site's is that within a sphere whose radius is about 0.4 of its atom's shortest bond. That holds only a third to three quarters of a 4d or 5d ion's spin.", "A label such as I1 counts that element's sites, in the structure's order.", "The values with spin–orbit coupling rest on a further run, with no atom moved and the spins started along c. All the others leave it out.", "The magnetic orders were compared without spin–orbit coupling, which is strong on Rh, and can change which is lowest."], "caution": "Some of these results are doubtful; see the notes after them.", "values": {"magnetic_order": "antiferromagnetic", "kind_of_order_is_decided_in_this_method": true, "net_moment_μB_per_formula_unit": 0.0, "site_moments_μB": {"Ni": [1.52, -1.52], "Rh": [0.66, -0.66], "I1": [0.09, -0.09], "I2": [0.14, -0.14], "I3": [0.14, -0.14]}, "with_spin_orbit": {"sizes_of_spin_moments_μB": {"Ni": 1.51, "Rh": 0.65}}, "without_it_on_the_same_k_points": {"sizes_of_spin_moments_μB": {"Ni": 1.51, "Rh": 0.66}}, "list_of_orders": [{"order": "the ground state's order (spins opposed in none of the Ni–Ni pairs at 3.92 Å, none of the Ni–Rh pairs at 3.96 Å, none of the Ni–Ni pairs at 6.82 Å, all at 6.86 Å and none at 6.88 Å)", "energy_meV_per_magnetic_atom": -8.0}, {"order": "spins opposed in all of the Ni–Ni pairs at 3.92 Å, none of the Ni–Rh pairs at 3.96 Å, none of the Ni–Ni pairs at 6.82 Å, none at 6.86 Å and all at 6.88 Å", "energy_meV_per_magnetic_atom": -4.8}, {"order": "spins opposed in all of the Ni–Ni pairs at 3.92 Å, none of the Ni–Rh pairs at 3.96 Å, none of the Ni–Ni pairs at 6.82 Å, all at 6.86 Å and all at 6.88 Å", "energy_meV_per_magnetic_atom": -3.5}, {"order": "Ni opposed to Rh (spins opposed in none of the Ni–Ni pairs at 3.92 Å, all of the Ni–Rh pairs at 3.96 Å, none of the Ni–Ni pairs at 6.82 Å, none at 6.86 Å and none at 6.88 Å)", "energy_meV_per_magnetic_atom": -3.1}, {"order": "parallel spins", "energy_meV_per_magnetic_atom": 0}]}, "structure": {"cell": {"a": 17.149, "b": 4.008, "c": 8.046, "beta": 104.51}, "sites": [["Ni", "4i", 0.3343, 0, 0.6612], ["Rh", "2a", 0, 0, 0], ["I", "4i", 0.1592, 0, 0.0949], ["I", "4i", 0.1699, 0, 0.5789], ["I", "4i", 0.4976, 0, 0.7573]], "relaxed_in": "r²SCAN+U+rVV10 (U = 2.4 eV on Ni)", "starting_structure": "a calculated one from the Alexandria database"}, "ground_state": {"method": "r²SCAN+U+rVV10", "program": "dft", "energy_above_hull_meV_per_atom": 58}, "notes_on_the_results": {"notes": ["By their coarse meshes of k-points, the list's energies can be several meV off.", "The lowest calculated mixture of competing phases rests on the fitted energy of Ni, with which that metal's compounds are usually off by 0.1 eV for each of its atoms, and seldom by over 0.3. Alloys and other metal-rich compounds of Ni are left out in r²SCAN+U+rVV10, and one of them might lower the mixture.", "Spins are parallel out to 6.77 Å, and opposed in half of the Ni–Ni pairs at 6.82 Å and in none at 6.89 Å.", "This is the lowest state found from 15 collinear starts. The list's distances and energies, per Ni or Rh atom, are from rougher runs with fewer k-points, on the structure relaxed from parallel spins. With the two compared states relaxed and with the full k-points, this state lies 8.6 meV per Ni or Rh atom below parallel spins. The list leaves out further states, from −2.5 up.", "The electrons with a U may settle in several states, and this is the lowest that a search found in this cell.", "The crystal comes out as a metal with its U, which suits insulators: a U favours moments, and an order of charges or orbitals that would open a gap can be missed."]}}